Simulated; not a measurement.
{"step": "I2* → 2 I*", "face": "NiAl(110)", "about": "Part of a network of reactions for the thermal atomic layer deposition of NiAl on itself. The slab was cut from the crystal at rev-vdW-DF2's lattice (a = 2.881 Å), and is 6.2 Å thick, with its lowest 50% of atoms held and Al and Ni outermost. In rev-vdW-DF2 it had the lowest surface energy of 8 endings of 5 low-index faces that aren't polar, each in its smallest cell, at chemical potentials midway between those of the film's equilibria with its two neighbouring solids. In rev-vdW-DF2's tests of this slab with Cl, CO and an adatom, a finer k-mesh than the energies' moved an energy of adsorption by up to 0.02 eV (1.2%), a wider cell (where the site was the same) by 0.01 eV (1.1%), and more held layers by 0.04 eV (2.9%), where the percentages are of those energies' mean size.", "method": "Plane-wave PAW DFT in our DFT code. rev-vdW-DF2 made the structures and vibrations, from starts that learned potentials proposed, and r²SCAN+rVV10, optB88-vdW and RPBE are single points on those structures. optB88-vdW is close kin to rev-vdW-DF2, so their agreement shows little, and RPBE has no dispersion, so it binds large fragments too weakly. A star marks what is adsorbed. Each fragment is alone in its cell on a clean face, where a film that grows is crowded and rough. Energies are electronic, with no zero-point energy unless they say so. The slab is Al32Ni32, with its lowest 32 atoms held, in a cell of 0.94 nm² by 25 Å, with a dipole correction. Its k-mesh is 2×2 shifted for structures and 3×3 for energies, which are extrapolated from a Gaussian smearing of 0.2 eV. Each energy had a search for lower electronic states. rev-vdW-DF2's also tested for a magnet, and the other methods have spin only where it found one. Wavenumbers are with the slab held still, so by the reduced mass the stretch of a bond to one of its atoms is too low, by up to about half where that atom is much the lighter. Reactants and products are each at their lowest found, and apart, from runs that aren't among those timed here. Free molecules and solids were relaxed in rev-vdW-DF2 too, in cells and meshes of their own, and each method has one cutoff for them and the slab. Atoms count as bonded within 1.22 times the sum of their covalent radii plus 0.1 Å, and hollows of different stacking aren't told apart.", "search": "The learned potential PET-MAD began 18 scans and 40 guesses with the bonds half made, and refined the lowest, which it also tried at 24 other places. Another learned potential climbed from 32 copies of the lowest tops. DFT tried 2 of the lowest paths, and a lower one may exist. Moves between sites and conformers are taken to be faster than the step. One calculator jumped between all these structures, which is the likely cause of any warning on its trajectory's energy.", "known_errors": ["Against 15 barriers of small molecules on Ru, Rh, Ir and NiAl, derived from measurements (three are those of functionals that match molecular beams, one of them RPBE), the mean absolute error was 0.41 eV (46% of the mean size) in rev-vdW-DF2, 0.50 (55%) in r²SCAN+rVV10, 0.35 (39%) in optB88-vdW and 0.16 (18%) in RPBE. On average rev-vdW-DF2 put the 7 from the gas 0.56 eV (77%) too low, the 5 splittings on the surface 0.29 eV (31%) too low and the 3 recombinations 0.28 eV (22%) too high. In rev-vdW-DF2, 29 differences between them of over 0.2 eV (0.87 on average) were 58% off, and 86% had the right sign. So rev-vdW-DF2 missed our pass mark (0.2 eV and 25%, with differences under 50% off and 85% right in sign). RPBE met it. Trends between faces are barely tested. No measured case had a halogen, a precursor or a large ligand, or was on Mo or a silicide.", "A random 162 steps were searched again on PET-MAD alone, about three times as hard and from another seed. In rev-vdW-DF2 its top was over 0.1 eV lower (about 14% of a typical barrier) in 24, and that much higher in 11. Only 10 of the lower ones were converged saddles that lead to the products, and those were at most 0.5 eV lower.", "As a test of the program alone, VASP made r²SCAN+rVV10 single points on the same structures for 1099 steps of smaller fragments without spin. Its barriers differed from our DFT code's by a mean 0.004 eV (0.6% of their mean size), and by at most 0.03."], "outcome": "On the lowest proposed path DFT found no saddle, and its start relaxed straight to the products. The top is no stationary point: DFT relaxed it with its reacting coordinates held where PET-MAD's path was highest, and with springs on any other bond within the adsorbate that was about to part. Its distances from the slab were held too, as a first relaxation slid away from that point or was otherwise unsound.", "top_above_the_free_molecule_eV": {"rev-vdW-DF2": -1.35, "r²SCAN+rVV10": -1.5, "optB88-vdW": -1.35, "RPBE": -0.76, "range": "0.74 eV, 60% of their mean size (0.15 eV without RPBE)", "signs": "agree"}, "rates": {"about": "By transition-state theory, at kT/h over the highest in free energy of the top and the two sides, with no tunnelling, diffusion or count of equivalent paths. Where two fragments meet, a constant is per site, and is to be multiplied by both coverages. The adsorbate's atoms vibrate harmonically on a rigid slab, with imaginary modes and those under 50 cm⁻¹ raised to that, which understates the entropy of what is loosely bound.", "°C": [200, 300, 400], "backward": {"rev-vdW-DF2_zero_point_change_to_the_top_eV": -0.01, "rev-vdW-DF2_prefactor_over_the_top_at_300_°C_per_s": "2.1e+12", "log10_rate_constant_per_s": {"rev-vdW-DF2": [-7.7, -4.2, -1.8], "r²SCAN+rVV10": [-11.1, -7.0, -4.2], "optB88-vdW": [-6.8, -3.5, -1.1], "RPBE": [-3.9, -1.1, 0.9], "range": [7.2, 5.9, 5.1], "range_without_RPBE": [4.3, 3.5, 3.1]}}}, "in_rev-vdW-DF2": {"apart": {"I*": "I to 2 Al and 2 Ni"}, "along_the_path": {"top": {"eV_against_the_top_on_the_structures_mesh": 0.0, "parting_I1–I2_Å": 3.2, "bonded": "I to 2 Al and 2 Ni"}, "after": {"eV_against_the_top_on_the_structures_mesh": -1.86, "parting_I1–I2_Å": 4.26, "bonded": "I to 2 Al and 2 Ni (×2)"}}, "at_the_top": {"bonds_to_the_slab_Å": {"I1–Ni(s)": [2.66, 2.67], "I1–Al(s)": [2.9, 3.08]}, "own_bonds_Å": {"I1–I2": 3.2}, "bader_charge_e": -0.56, "bader_charges_e": {"I1": -0.23, "I2": -0.33}, "work_function_eV": {"clean": 4.89, "with_it": 6.17}, "d_band_centre_of_the_bonded_atoms_when_clean_eV": -1.53, "largest_move_of_a_slab_atom_Å": 0.09, "wavenumbers_cm-1": "5 8 24 59 69 109", "structure_Å": "I1 0.00 0.00 2.08; I2 -1.18 1.09 4.84; Al(s) -1.61 1.14 -0.04; Al(s) 1.83 -1.29 -0.03; Ni(s) 0.97 1.12 -0.13; Ni(s) -0.73 -1.28 -0.14"}}, "notes": ["I2* has no energy, as it relaxed to 2 I*.", "No barrier was sought between the gas and its adsorbed state."], "run_times": ["a search for a fragment's poses with the learned potential PET-MAD (66 atoms): 178 s on 16 vCPUs (AMD EPYC).", "a search for a step's saddles with the learned potential PET-MAD (66 atoms): 1,632 s on 16 vCPUs (AMD EPYC).", "rev-vdW-DF2 search for a saddle and its ends in our DFT code, with the learned potential PET-MAD choosing the steps (66 atoms): 988 s on 16 vCPUs (AMD EPYC).", "rev-vdW-DF2 relaxation of a slab in our DFT code (64 atoms): 23 s on 16 vCPUs (AMD EPYC).", "rev-vdW-DF2 single point on a slab in our DFT code, with a search for lower electronic states, 3 runs (64 to 66 atoms): 12 to 166 s each on 16 vCPUs (AMD EPYC).", "r²SCAN+rVV10 single point on a slab in our DFT code, with a search for lower electronic states, 2 runs (64 to 66 atoms): 68 to 77 s each on 16 vCPUs (AMD EPYC).", "optB88-vdW single point on a slab in our DFT code, with a search for lower electronic states, 2 runs (64 to 66 atoms): 25 to 100 s each on 16 vCPUs (AMD EPYC, Intel Xeon).", "RPBE single point on a slab in our DFT code, with a search for lower electronic states, 2 runs (64 to 66 atoms): 17 to 31 s each on 16 vCPUs (AMD EPYC).", "searches for saddles and their ends with a learned potential, and not DFT (66 atoms): 48 s on one shared H100.", "rev-vdW-DF2 relaxation of a held top in our DFT code, with the learned potential PET-MAD choosing the steps (66 atoms): 82 s on 16 vCPUs (Intel Xeon).", "rev-vdW-DF2 force constants of an adsorbate by finite differences in our DFT code (66 atoms): 162 s on 16 vCPUs (Intel Xeon)."]}